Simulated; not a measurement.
{"series": "Wet etching by HBr, with 3 further water molecules: M(OH)₂(H₂O)–OM(OH)₂(H₂O)", "what_changes": "the element M", "about": "These values are gathered from the members' own records, and the series may have further members that aren't given here. A pair of members is compared in the methods that have both. The methods disagree on it if two put it in opposite orders, each by more than any stated margin, and it's otherwise too close to tell if one is within that margin. Signs are counted likewise. A percentage is null where the mean size is within the margin. Agreement between methods doesn't show that they're right.", "quantities": [{"quantity": "the free-energy barrier at 25 °C, in kJ/mol, as the largest rise from the separate reactants, their complex or an intermediate", "methods_and_checks": ["Each cluster is a free molecule, whose name gives the bond that breaks after a dash, or as atoms 1 and 2 of its SMILES, and one step's rate isn't a film's etch rate. The functionals' values are def2-TZVPD single points by PySCF 2.15.1, in SMD water unless another continuum is named, on B3LYP-D4's structures, which a learned potential proposed, and with B3LYP-D4's vibrations. Any CCSD(T) is Psi4 1.11's DLPNO, with MP2's correction to the basis limit and ωB97M-V's solvation. The separate reactants are the cluster alone, and the etchant with its waters, each at 1 mol/L but for water, which is pure. Every method's barrier is along the path whose top is the lowest found by ωB97M-V, though it may start from a minimum beside that path, and every method's highest free energy is on that same path, which needn't be the lowest by the other methods. These calculations missed their check against measurements. ωB97M-V's barriers are 13 kJ/mol (17%) off on average for molecules in water, and order 49 of 53 clearly different pairs rightly, but its differences are about as far off as the measured ones are large. Against films' etch rates it's 27 kJ/mol (30%) off for Si, Ge and their compounds, and 44 (54%) too low for metals' oxides. It orders only 24 of 35 clear pairs of films rightly, and wrongly makes nitride faster than silica in dilute HF, and Ge slower than Si in H₂O₂.", "A metal starts with at most four neighbours here, fewer than it has in many solids, and so may react far more easily than its film. Its levels include its uptake of water, which is taken to be fast, so they aren't like for like with a nonmetal's. It can take up only the case's own few waters, which it shares with any second metal, so it may still have too few.", "The etchant's parts start together, and the cost of bringing them together from a dilute bath is left out."], "members": [{"member": "Al(OH)₂(H₂O)–OAl(OH)₂(H₂O)", "note": "Direct. Its zero leaves out the coming together of Br⁻ and H₃O⁺ from a dilute bath, whose free energy is +25 kJ/mol by ωB97M-V at 1 mol/L, from three waters round each. The cluster's form has OH(Al) and OH(Al)(Al) in place of the named form's O(Al)(Al) and OH₂(Al), since none was found that is clearly lower by ωB97M-V. Its record lists a doubt.", "ωB97M-V": 64.5, "PBE0-D3(BJ)": 59.4, "r²SCAN-D4": 62.5, "LC-ωPBE-D3(BJ)": 60.9, "ωB97M-V in C-PCM": 75.8}, {"member": "Ga(OH)₂(H₂O)–OGa(OH)₂(H₂O)", "note": "Binding first. Its zero leaves out the coming together of Br⁻ and H₃O⁺ from a dilute bath, whose free energy is +25 kJ/mol by ωB97M-V at 1 mol/L, from three waters round each. The cluster's form has OH(Ga) and OH(Ga)(Ga) in place of the named form's O(Ga)(Ga) and OH₂(Ga), since none was found that is clearly lower by ωB97M-V.", "ωB97M-V": 34.2, "PBE0-D3(BJ)": 38.6, "r²SCAN-D4": 35.2, "LC-ωPBE-D3(BJ)": 38.0, "ωB97M-V in C-PCM": 30.9}, {"member": "In(OH)₂(H₂O)–OIn(OH)₂(H₂O)", "note": "Binding first. Its zero leaves out the coming together of Br⁻ and H₃O⁺ from a dilute bath, whose free energy is +25 kJ/mol by ωB97M-V at 1 mol/L, from three waters round each. The cluster's form has OH(In) and OH(In)(In) in place of the named form's O(In)(In) and OH₂(In), since none was found that is clearly lower by ωB97M-V. Its record lists a doubt.", "ωB97M-V": 34.8, "PBE0-D3(BJ)": 27.5, "r²SCAN-D4": 29.5, "LC-ωPBE-D3(BJ)": 32.1, "ωB97M-V in C-PCM": 38.5}], "agreement": {"margin": 4.0, "all methods": {"on_each_member's_sign": {"agree": 3, "disagree": 0}, "on_each_pair's_order": {"agree": 2, "disagree": 1}}, "PBE0-D3(BJ) against ωB97M-V": {"on_each_member's_sign": {"agree": 3, "disagree": 0}, "on_each_pair's_order": {"agree": 2, "disagree": 0, "too_close_to_tell": 1}, "mean_difference": -2.67, "mean_absolute_difference_as_percent_of_the_mean_size": 12.6, "mean_absolute_difference_in_changes_between_members_as_percent_of_their_mean_size": 38.6}, "r²SCAN-D4 against ωB97M-V": {"on_each_member's_sign": {"agree": 3, "disagree": 0}, "on_each_pair's_order": {"agree": 2, "disagree": 0, "too_close_to_tell": 1}, "mean_difference": -2.1, "mean_absolute_difference_as_percent_of_the_mean_size": 6.2, "mean_absolute_difference_in_changes_between_members_as_percent_of_their_mean_size": 20.8}, "LC-ωPBE-D3(BJ) against ωB97M-V": {"on_each_member's_sign": {"agree": 3, "disagree": 0}, "on_each_pair's_order": {"agree": 2, "disagree": 0, "too_close_to_tell": 1}, "mean_difference": -0.833, "mean_absolute_difference_as_percent_of_the_mean_size": 7.6, "mean_absolute_difference_in_changes_between_members_as_percent_of_their_mean_size": 24.4}, "ωB97M-V in C-PCM against ωB97M-V": {"on_each_member's_sign": {"agree": 3, "disagree": 0}, "on_each_pair's_order": {"agree": 2, "disagree": 0, "too_close_to_tell": 1}, "mean_difference": 3.9, "mean_absolute_difference_as_percent_of_the_mean_size": 13.7, "mean_absolute_difference_in_changes_between_members_as_percent_of_their_mean_size": 48.2}}}, {"quantity": "the path's highest free energy above the separate reactants at 25 °C, in kJ/mol", "methods_and_checks": ["Each cluster is a free molecule, whose name gives the bond that breaks after a dash, or as atoms 1 and 2 of its SMILES, and one step's rate isn't a film's etch rate. The functionals' values are def2-TZVPD single points by PySCF 2.15.1, in SMD water unless another continuum is named, on B3LYP-D4's structures, which a learned potential proposed, and with B3LYP-D4's vibrations. Any CCSD(T) is Psi4 1.11's DLPNO, with MP2's correction to the basis limit and ωB97M-V's solvation. The separate reactants are the cluster alone, and the etchant with its waters, each at 1 mol/L but for water, which is pure. Every method's barrier is along the path whose top is the lowest found by ωB97M-V, though it may start from a minimum beside that path, and every method's highest free energy is on that same path, which needn't be the lowest by the other methods. These calculations missed their check against measurements. ωB97M-V's barriers are 13 kJ/mol (17%) off on average for molecules in water, and order 49 of 53 clearly different pairs rightly, but its differences are about as far off as the measured ones are large. Against films' etch rates it's 27 kJ/mol (30%) off for Si, Ge and their compounds, and 44 (54%) too low for metals' oxides. It orders only 24 of 35 clear pairs of films rightly, and wrongly makes nitride faster than silica in dilute HF, and Ge slower than Si in H₂O₂.", "A metal starts with at most four neighbours here, fewer than it has in many solids, and so may react far more easily than its film. Its levels include its uptake of water, which is taken to be fast, so they aren't like for like with a nonmetal's. It can take up only the case's own few waters, which it shares with any second metal, so it may still have too few.", "The etchant's parts start together, and the cost of bringing them together from a dilute bath is left out."], "members": [{"member": "Al(OH)₂(H₂O)–OAl(OH)₂(H₂O)", "ωB97M-V": 13.6, "PBE0-D3(BJ)": 22.2, "r²SCAN-D4": 15.6, "LC-ωPBE-D3(BJ)": 15.9, "ωB97M-V in C-PCM": 8.2}, {"member": "Ga(OH)₂(H₂O)–OGa(OH)₂(H₂O)", "ωB97M-V": -9.5, "PBE0-D3(BJ)": -9.7, "r²SCAN-D4": -11.6, "LC-ωPBE-D3(BJ)": -4.9, "ωB97M-V in C-PCM": -25.9}, {"member": "In(OH)₂(H₂O)–OIn(OH)₂(H₂O)", "ωB97M-V": -87.3, "PBE0-D3(BJ)": -63.8, "r²SCAN-D4": -85.1, "LC-ωPBE-D3(BJ)": -75.8, "ωB97M-V in C-PCM": -114.3}], "agreement": {"margin": 4.0, "all methods": {"on_each_member's_sign": {"agree": 3, "disagree": 0}, "on_each_pair's_order": {"agree": 3, "disagree": 0}}, "PBE0-D3(BJ) against ωB97M-V": {"on_each_member's_sign": {"agree": 3, "disagree": 0}, "on_each_pair's_order": {"agree": 3, "disagree": 0}, "mean_difference": 10.6, "mean_absolute_difference_as_percent_of_the_mean_size": 29.3, "mean_absolute_difference_in_changes_between_members_as_percent_of_their_mean_size": 23.5}, "r²SCAN-D4 against ωB97M-V": {"on_each_member's_sign": {"agree": 3, "disagree": 0}, "on_each_pair's_order": {"agree": 3, "disagree": 0}, "mean_difference": 0.7, "mean_absolute_difference_as_percent_of_the_mean_size": 5.7, "mean_absolute_difference_in_changes_between_members_as_percent_of_their_mean_size": 4.3}, "LC-ωPBE-D3(BJ) against ωB97M-V": {"on_each_member's_sign": {"agree": 3, "disagree": 0}, "on_each_pair's_order": {"agree": 3, "disagree": 0}, "mean_difference": 6.13, "mean_absolute_difference_as_percent_of_the_mean_size": 16.7, "mean_absolute_difference_in_changes_between_members_as_percent_of_their_mean_size": 9.1}, "ωB97M-V in C-PCM against ωB97M-V": {"on_each_member's_sign": {"agree": 3, "disagree": 0}, "on_each_pair's_order": {"agree": 3, "disagree": 0}, "mean_difference": -16.3, "mean_absolute_difference_as_percent_of_the_mean_size": 44.2, "mean_absolute_difference_in_changes_between_members_as_percent_of_their_mean_size": 21.4}}}, {"quantity": "the free energy of the whole reaction with the neutral reagent, between separate molecules with no explicit water at 25 °C, in kJ/mol", "methods_and_checks": ["Each cluster is a free molecule, whose name gives the bond that breaks after a dash, or as atoms 1 and 2 of its SMILES, and one step's rate isn't a film's etch rate. The functionals' values are def2-TZVPD single points by PySCF 2.15.1, in SMD water unless another continuum is named, on B3LYP-D4's structures, which a learned potential proposed, and with B3LYP-D4's vibrations. Any CCSD(T) is Psi4 1.11's DLPNO, with MP2's correction to the basis limit and ωB97M-V's solvation. The separate reactants are the cluster alone, and the etchant with its waters, each at 1 mol/L but for water, which is pure.", "Against eight measured equilibria, ωB97M-V's net reactions are 28 kJ/mol (109%) too favourable for the four in which HF replaces a borate's OH, and 6 (47%) off on average for the rest."], "members": [{"member": "Al(OH)₂(H₂O)–OAl(OH)₂(H₂O)", "note": "The form of [OH][Al]([OH])(<-[OH2])[O][Al]([OH])([OH])<-[OH2] that is used has OH(Al) and OH(Al)(Al) in place of the named form's O(Al)(Al) and OH₂(Al), since none was found that is clearly lower by ωB97M-V.", "ωB97M-V": -1.1, "PBE0-D3(BJ)": 1.1, "r²SCAN-D4": 6.9, "LC-ωPBE-D3(BJ)": 1.2, "CCSD(T)": -2.3, "ωB97M-V in C-PCM": 13.3}, {"member": "Ga(OH)₂(H₂O)–OGa(OH)₂(H₂O)", "note": "The form of [OH][Ga]([OH])(<-[OH2])[O][Ga]([OH])([OH])<-[OH2] that is used has OH(Ga) and OH(Ga)(Ga) in place of the named form's O(Ga)(Ga) and OH₂(Ga), since none was found that is clearly lower by ωB97M-V.", "ωB97M-V": -35.3, "PBE0-D3(BJ)": -34.6, "r²SCAN-D4": -28.6, "LC-ωPBE-D3(BJ)": -30.4, "CCSD(T)": -36.8, "ωB97M-V in C-PCM": -24.1}, {"member": "In(OH)₂(H₂O)–OIn(OH)₂(H₂O)", "note": "The form of [OH][In]([OH])(<-[OH2])[O][In]([OH])([OH])<-[OH2] that is used has OH(In) and OH(In)(In) in place of the named form's O(In)(In) and OH₂(In), since none was found that is clearly lower by ωB97M-V.", "ωB97M-V": -72.5, "PBE0-D3(BJ)": -73.7, "r²SCAN-D4": -66.1, "LC-ωPBE-D3(BJ)": -69.1, "CCSD(T)": -73.2, "ωB97M-V in C-PCM": -63.8}], "agreement": {"margin": 4.0, "all methods": {"on_each_member's_sign": {"agree": 2, "disagree": 0, "too_close_to_tell": 1}, "on_each_pair's_order": {"agree": 3, "disagree": 0}}, "PBE0-D3(BJ) against ωB97M-V": {"on_each_member's_sign": {"agree": 2, "disagree": 0, "too_close_to_tell": 1}, "on_each_pair's_order": {"agree": 3, "disagree": 0}, "mean_difference": 0.567, "mean_absolute_difference_as_percent_of_the_mean_size": 3.8, "mean_absolute_difference_in_changes_between_members_as_percent_of_their_mean_size": 4.8}, "r²SCAN-D4 against ωB97M-V": {"on_each_member's_sign": {"agree": 2, "disagree": 0, "too_close_to_tell": 1}, "on_each_pair's_order": {"agree": 3, "disagree": 0}, "mean_difference": 7.03, "mean_absolute_difference_as_percent_of_the_mean_size": 19.4, "mean_absolute_difference_in_changes_between_members_as_percent_of_their_mean_size": 2.2}, "LC-ωPBE-D3(BJ) against ωB97M-V": {"on_each_member's_sign": {"agree": 2, "disagree": 0, "too_close_to_tell": 1}, "on_each_pair's_order": {"agree": 3, "disagree": 0}, "mean_difference": 3.53, "mean_absolute_difference_as_percent_of_the_mean_size": 9.7, "mean_absolute_difference_in_changes_between_members_as_percent_of_their_mean_size": 3.6}, "CCSD(T) against ωB97M-V": {"on_each_member's_sign": {"agree": 2, "disagree": 0, "too_close_to_tell": 1}, "on_each_pair's_order": {"agree": 3, "disagree": 0}, "mean_difference": -1.13, "mean_absolute_difference_as_percent_of_the_mean_size": 3.1, "mean_absolute_difference_in_changes_between_members_as_percent_of_their_mean_size": 1.1}, "ωB97M-V in C-PCM against ωB97M-V": {"on_each_member's_sign": {"agree": 2, "disagree": 0, "too_close_to_tell": 1}, "on_each_pair's_order": {"agree": 3, "disagree": 0}, "mean_difference": 11.4, "mean_absolute_difference_as_percent_of_the_mean_size": 31.5, "mean_absolute_difference_in_changes_between_members_as_percent_of_their_mean_size": 8.0}}}]}